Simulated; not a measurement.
{"formula": "FeGe2", "space_group": "P4_2/mnm", "property": "band gap", "method": {"name": "HSE06, without phonons or spin–orbit coupling", "program": "dft", "known_error": "In our tests on 44 magnetic insulators of 3d metals, HSE06 missed the measured gap, mostly an edge of absorption, by 0.7 eV on average, and was usually too wide."}, "notes": ["Whether the gap is direct is judged in the zone of the magnetic cell, which is twice as large as the crystal's primitive cell and folds its bands.", "HSE06 can open a false gap in a magnetic chalcogenide, pnictide or intermetallic compound of V, Cr, Fe, Co or Ni that is really a metal, or make a real gap far too wide: in one of our tests three times the measured one.", "The remaining notes are on the crystal's structure and ground state.", "r²SCAN puts the magnetic metals Cr, Fe and Co too low in energy beside many of their compounds, so one that has been made can seem unstable, most of all where that element is among its competing phases.", "r²SCAN can give a metal moments that are too large, or that the real one lacks, and can choose the wrong order."], "caution": "The crystal's structure or ground state is in some doubt; see the notes after the results.", "values": {"band_gap_eV": 0.22, "gap_type": "indirect", "least_direct_gap_eV": 0.87, "sizes_of_the_largest_moments_within_atomic_spheres_μB": {"Fe": 1.56}}, "measured": ["Measured on FeGe2 (I4/mcm): band gap 0 eV (metallic, no gap).", "Measured on FeGe2 (I4/mcm): ordered moment 1 μB (for Fe, 4.2 K, approximate).", "Measured on FeGe2 (I4/mcm): ordered moment 1.2 μB (for Fe).", "Measured on FeGe2 (tetragonal Al2Cu type, I4/mcm): ordered moment 1.2 μB (for Fe)."], "structure": {"cell": {"a": 5.808, "c": 2.951}, "sites": [["Fe", "2a", 0, 0, 0], ["Ge", "4f", 0.2805, 0.2805, 0]], "relaxed_in": "r²SCAN", "starting_structure": "a calculated one from the Alexandria database"}, "ground_state": {"method": "r²SCAN", "program": "dft", "energy_above_hull_meV_per_atom": 202, "band_gap_eV": 0.0, "magnetic_order": "antiferromagnetic"}, "notes_on_the_results": {"notes": ["The remaining notes are on the crystal's structure and ground state.", "Another structure of this formula, one from the Materials Project in space group I4/mcm, lies 72 meV per atom below the crystal."]}, "run_times": {"this_property": ["HSE06 single point with band energies, 4 runs (12 atoms, 5×5×5 k-mesh, spin-polarised): from 1.7 min (bands at 5 k-points) to 2.3 min (bands at 12 k-points) on 16 vCPUs (Intel Xeon), summing to 8.1 min.", "HSE06 single point (12 atoms, 5×5×5 k-mesh, spin-polarised): 58 s on 16 vCPUs (Intel Xeon).", "Together these used 2.4 vCPU-hours."]}}